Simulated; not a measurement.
{"formula": "Ag8GeTe6", "space_group": "Pmn2_1", "property": "refractive index and optical absorption", "method": {"name": "r²SCAN+rVV10 by independent particles, moved to HSE06's gap, without excitons, local fields, phonons or spin–orbit coupling", "program": "dft", "known_error": "In our tests on 54 crystals with direct gaps over 1.2 eV, it missed the refractive index measured below the gap by 3% on average, while Abbe numbers were about a quarter too high, and absorption near the edge was often only half the measured."}, "notes": ["If p, d or f levels of Te form a band edge, spin–orbit coupling mixes them, which can brighten a weak or forbidden transition, though not one that parity forbids, and can shrink the spread between polarisations.", "The onsets share the error of HSE06's gap. In our tests on 80 compounds of Cu or Ag, HSE06 missed the measured gap by 0.35 eV on average, and was usually too narrow.", "The remaining notes are on the crystal's structure and ground state.", "r²SCAN+rVV10 puts Cu's and Ag's filled d levels too high, so such a compound's gap is typically 0.6 to 1.1 eV too narrow, and can close."], "caution": "Some of these results are doubtful; see the notes after them.", "structure": {"cell": {"a": 8.209, "b": 8.132, "c": 11.65}, "sites": [["Ag", "2a", 0, 0.0885, 0], ["Ag", "2a", 0, 0.2223, 0.4174], ["Ag", "4b", 0.1862, 0.0159, 0.2114], ["Ag", "4b", 0.1793, 0.6533, 0.1276], ["Ag", "4b", 0.2139, 0.6018, 0.8013], ["Ge", "2a", 0, 0.7461, 0.4745], ["Te", "2a", 0, 0.0028, 0.5997], ["Te", "2a", 0, 0.3051, 0.1864], ["Te", "2a", 0, 0.4847, 0.5959], ["Te", "2a", 0, 0.7637, 0.9449], ["Te", "4b", 0.2394, 0.251, 0.854]], "relaxed_in": "r²SCAN+rVV10", "starting_structure": "a calculated one from the Alexandria database"}, "values": {"refractive_index_at_long_wavelengths": 3.31, "electronic_permittivity": 10.9, "refractive_index_at_589_nm": 3.84, "refractive_index_at_589_nm_by_polarisation": {"along a": 3.83, "along b": 3.83, "along c": 3.87}, "birefringence_at_long_wavelengths": 0.085, "birefringence_at_589_nm": 0.044, "abbe_number": null, "onset_of_direct_absorption_at_1_per_μm_eV": 1.15, "onset_above_band_gap_eV": 0.44, "onset_of_direct_absorption_at_10_per_μm_eV": 2.09, "direct_absorption_at_589_nm_per_μm": 10, "efficiency_of_an_ideal_solar_cell_0.5_μm_thick_by_direct_absorption_percent": 18.7}, "ground_state": {"method": "r²SCAN+rVV10", "program": "dft", "energy_above_hull_meV_per_atom": 7, "magnetic_order": "none"}, "notes_on_the_results": {"notes": ["Every transition is moved up by 0.35 eV, which makes the least direct gap 0.71 eV, as in HSE06. That is also its band gap.", "The transition across r²SCAN+rVV10's least direct gap, at Γ, is weak: its Kane energy 2|p|²/m is 0.25 eV, as a mean over polarisations (0.00 along a, 0.74 along b and 0.00 along c). The first transition at that point whose mean Kane energy is 1 eV or more lies 0.42 eV higher.", "Direct absorption that is under 1 per μm, but can still matter in a thick piece, begins at the least direct gap of 0.71 eV.", "Some polarisation reaches 1 per μm at 0.84 eV, but from 0.89 to 1.12 eV none does, and only at 1.28 eV do they all. By axis, it is first reached at 0.84 eV along a, 1.12 eV along b and 1.28 eV along c. In between, the strongest absorption falls back to 0.84 per μm, at 1.10 eV.", "Up to 8 eV, the mean ε₂, smoothed by 0.1 eV, has a peak of 15 at 3.5 eV.", "Light of 589 nm lies above the direct gap, so the index there is the real part of a complex one, which we haven't tested and which can change fast with the wavelength. The mean index rises by 0.3086 from 656 to 486 nm, for an Abbe number of 9.2, which doesn't count, since the crystal absorbs at or near those wavelengths.", "Sunlight (AM1.5G) offers 60.1 mA/cm² above the band gap of 0.71 eV, of which a film 500 nm thick on a mirror, with no reflection at its front, absorbs 47.4. With only the radiative loss of a perfect absorber with that gap, a film's efficiency would be 18.7%.", "Spin–orbit coupling, which is left out, narrows the least direct gap by 0.13 eV, and may move the onsets by as much.", "A weaker band lies below the main absorption, and the onset at 1 per μm may be either's.", "The remaining notes are on the crystal's structure and ground state.", "The crystal's relaxation moved far from the starting structure.", "The crystal lies 7 meV per atom above another structure of this formula, one built by analogy with a form of Ag₈GeS₆, in space group Pna2_1.", "The ground state's band edges weren't searched for again with spin–orbit coupling, so its gap with that may be too wide."]}, "run_times": {"this_property": ["HSE06 single point with band energies (30 atoms, 18 k-points, bands at 6 k-points): 96 s on 32 vCPUs (Intel Xeon).", "HSE06 single point (30 atoms, 18 k-points): 68 s on 32 vCPUs (Intel Xeon).", "r²SCAN+rVV10 single point with independent-particle optics (30 atoms, 54 k-points, 402 bands, k·p interpolation between the k-points): 2.1 min on 16 vCPUs (AMD EPYC).", "r²SCAN+rVV10 single point with independent-particle optics (30 atoms, 54 k-points, 1 k-point for the optics, 38 empty bands): 90 s on 16 vCPUs (Intel Xeon).", "Together these used 2.4 vCPU-hours."]}}